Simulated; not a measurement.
{"formula": "YRh2", "space_group": "Fd-3m", "property": "relaxed structure and ground state", "method": {"name": "vdW-DF2", "program": "VASP 6.6.1", "in_general": "The crystal is relaxed with density functional theory in VASP, a plane-wave PAW code, using vdW-DF2, a nonlocal van der Waals functional, with spin. DFT starts from a learned potential's guess (PET-MAD or PET-OMat) where that lies near the starting structure, and from the starting structure too where the guess goes far. A few collinear magnetic orders are tried wherever a moment survives, and the relaxation keeps the starting symmetry unless such an order lowers it. All this is at 0 K, for perfectly ordered crystals, without zero-point energy, spin–orbit coupling or a Hubbard U. VASP gives the energies, forces and stresses, and our own optimiser moves the atoms and the cell, with the stress corrected for the finite cutoff."}, "structure": {"origin_choice": 2, "cell": {"a": 7.735}, "sites": [["Y", "8a", 0.125, 0.125, 0.125], ["Rh", "16d", 0.5, 0.5, 0.5]], "relaxed_in": "vdW-DF2", "starting_structure": "a measured one from the Crystallography Open Database", "before_relaxation": {"space_group": "Fd-3m", "origin_choice": 2, "cell": {"a": 7.488}, "sites": [["Y", "8a", 0.125, 0.125, 0.125], ["Rh", "16d", 0.5, 0.5, 0.5]]}}, "values": {"volume_Å3_per_atom": 19.28, "density_g_per_cm3": 8.46, "formation_energy_eV_per_atom": -0.797, "band_gap_eV": 0.0, "magnetic_order": "none"}, "measured": ["Measured at an unlisted temperature: a = 7.488 Å (Transactions of the American Society for Metals 53, 479, 1961; COD 1537870). The relaxed volume is 10.2% larger."], "notes_on_the_results": {"notes": ["Relaxed YRh₂: space group Fd-3m, 6 atoms in the primitive cell, 19.28 Å³ per atom, 8.46 g/cm³", "Neighbours: Y has 12 Rh at 3.21 Å and 4 Y at 3.35 Å. Rh has 6 Rh at 2.73 Å and 6 Y at 3.21 Å [icosahedron].", "Formation energy: −0.797 eV per atom, from hcp Y (space group P6_3/mmc) and fcc Rh (space group Fm-3m).", "Magnetism: no moments. No lower state came from starting with parallel spins.", "Band gap (vdW-DF2): none, so it is a metal. The density of states at the Fermi level, averaged over about 0.1 eV, is 0.59 per eV per atom."]}, "run_times": {"this_calculation": ["VASP, vdW-DF2 single point, 4 runs (6 atoms): from 25 s (432 k-points) to 2.0 min (6×6×6 k-mesh, spin-polarised, light settings) on 16 vCPUs (AMD EPYC), summing to 3.8 min.", "The learned potential PET-OMat, finite-difference Hessian to precondition DFT's relaxation (6 atoms): 12 s on 4 vCPUs (AMD EPYC).", "VASP, vdW-DF2 relaxation (6 atoms, 6×6×6 k-mesh, 3 steps): 2.1 min on 16 vCPUs (Intel Xeon).", "VASP, vdW-DF2 single point with band energies (6 atoms, 7×7×7 k-mesh, bands at 45 k-points): 67 s on 16 vCPUs (AMD EPYC).", "Together these used 1.9 vCPU-hours."]}}